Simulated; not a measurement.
{"material": "Au(111) on TiSi₂(111) (C54 structure)", "family": "metal films on silicides and a germanide", "design": {"metal": "Au(111)", "substrate": "TiSi2(111)"}, "interface": "Au(111) on TiSi₂(111) (C54 structure)", "metal_structure": "fcc", "model": "A clean film on a clean face, at 0 K. It is strained to a common cell with at least six of its atoms to a layer, and never to a smaller one or a multiple of that, even where the two lattices match, so it usually meets the face at many different sites. The work of adhesion is the work to part them, or twice the metal's surface energy if that is less. The contact angle follows from it by the Young–Dupré equation.", "method": "r²SCAN+rVV10 with PAW at 450 eV, in the DFT code. The learned potential PET-MAD searched for the face's reconstruction and the film's placing, and DFT relaxed the lowest that it found, with the ceramic's lower half held and the film's outer layers rigid. There is no dipole correction. Each material's crystal and surface energy, and an insulator's band edges, were calculated once beforehand, and aren't among this design's timed runs.", "check_against_measurements": {"summary": "No measurement of wetting was found for these crystals, so the values are unchecked. On insulating oxides and halides, the same method's changes were 0.73 J/m² off, against 0.84 for predicting none.", "properties": {}}, "work_of_adhesion_J_per_m2": 2.03, "work_to_part_J_per_m2": 2.03, "work_to_part_before_sides_relax_J_per_m2": 2.63, "work_to_part_by_PET_MAD_J_per_m2": 1.7, "given_back_as_sides_relax_J_per_m2": {"film": 0.42, "ceramic": 0.17}, "contact_angle_degrees": 49, "metal_surface_energy_J_per_m2": 1.22, "ceramic_surface_energy_mean_of_both_faces_J_per_m2": 1.87, "first_layer_above_highest_ceramic_atom_angstrom": 1.56, "first_layer_to_nearest_ceramic_atom": {"Au–Si": {"least_angstrom": 2.34, "mean_angstrom": 2.48, "film_atoms": 12, "film_atoms_near_the_least": 12, "near_means_within_angstrom": 0.35}, "Au–Ti": {"least_angstrom": 2.92, "mean_angstrom": 3.22, "film_atoms": 12, "film_atoms_near_the_least": 9, "near_means_within_angstrom": 0.35}}, "in_the_top_angstrom_of_a_cell_of_the_bare_face": "2 Si and 1 Ti", "area_angstrom2": 89.8, "film_principal_strains": [0.0296, -0.0012], "angle_as_laid_between_film_shortest_in_plane_bond_and_face_shortest_repeat_degrees": 7.8, "k_mesh": [4, 2, 1], "crystals": ["TiSi₂ is indexed in Fddd, with a = 4.771 Å, b = 8.210 Å, c = 8.514 Å, as DFT relaxed it. It started from the Crystallography Open Database's entry 1532210, which PET-MAD relaxed first."], "structure_relaxed_by_PET_MAD": {"cell_angstrom": [[-3.549, 4.73, 0.0], [-11.892, -9.46, 0.0], [0.0, 0.0, 30.299]], "elements": ["Si", "Si", "Si", "Si", "Si", "Si", "Si", "Si", "Ti", "Ti", "Ti", "Ti", "Ti", "Ti", "Ti", "Ti", "Si", "Si", "Si", "Si", "Si", "Si", "Si", "Si", "Si", "Si", "Si", "Si", "Si", "Si", "Si", "Si", "Ti", "Ti", "Ti", "Ti", "Ti", "Ti", "Ti", "Ti", "Si", "Si", "Si", "Si", "Si", "Si", "Si", "Si", "Si", "Si", "Si", "Si", "Si", "Si", "Si", "Si", "Ti", "Ti", "Ti", "Ti", "Ti", "Ti", "Ti", "Ti", "Si", "Si", "Si", "Si", "Si", "Si", "Si", "Si", "Au", "Au", "Au", "Au", "Au", "Au", "Au", "Au", "Au", "Au", "Au", "Au", "Au", "Au", "Au", "Au", "Au", "Au", "Au", "Au", "Au", "Au", "Au", "Au", "Au", "Au", "Au", "Au", "Au", "Au", "Au", "Au", "Au", "Au", "Au", "Au", "Au", "Au", "Au", "Au", "Au", "Au", "Au", "Au", "Au", "Au", "Au", "Au"], "positions_angstrom": [[-9.618, -2.09, 5.5], [-4.87, -2.09, 5.5], [-3.672, 2.64, 5.5], [-10.816, -6.82, 5.5], [-8.339, -4.016, 6.138], [-7.14, 0.714, 6.138], [-2.392, 0.714, 6.138], [-13.086, -4.016, 6.138], [-7.182, -1.746, 6.47], [-2.434, -1.746, 6.47], [-13.128, -6.477, 6.47], [-8.38, -6.477, 6.47], [-6.009, -4.522, 7.251], [-4.811, 0.208, 7.251], [-11.955, -9.253, 7.251], [-10.757, -4.522, 7.251], [-9.552, -2.315, 7.841], [-4.804, -2.315, 7.841], [-3.605, 2.415, 7.841], [-10.75, -7.046, 7.841], [-7.161, -0.378, 8.609], [-2.413, -0.378, 8.609], [-13.107, -5.108, 8.609], [-8.36, -5.108, 8.609], [-7.238, -2.9, 8.888], [-6.039, 1.83, 8.888], [-13.184, -7.63, 8.888], [-11.986, -2.9, 8.888], [-9.595, -0.939, 9.843], [-4.847, -0.939, 9.843], [-3.648, 3.791, 9.843], [-10.793, -5.669, 9.843], [-9.564, -3.48, 10.164], [-4.817, -3.48, 10.164], [-3.618, 1.25, 10.164], [-10.763, -8.21, 10.164], [-7.186, -1.571, 11.103], [-2.448, -1.575, 11.081], [-13.147, -6.296, 11.076], [-8.396, -6.293, 11.072], [-7.148, -4.102, 11.439], [-5.972, 0.622, 11.396], [-1.213, 0.622, 11.404], [-11.917, -4.096, 11.398], [-9.502, -2.16, 12.34], [-4.782, -2.17, 12.38], [-3.567, 2.581, 12.369], [-10.74, -6.874, 12.356], [-9.628, -4.646, 12.57], [-8.411, 0.085, 12.668], [-3.685, 0.086, 12.576], [-14.37, -4.651, 12.61], [-7.193, -2.757, 13.562], [-5.938, 1.971, 13.425], [-13.154, -7.458, 13.409], [-12.012, -2.727, 13.433], [-6.004, -0.505, 13.909], [-1.244, -0.519, 13.965], [-11.961, -5.226, 13.953], [-7.193, -5.293, 13.896], [-9.672, -3.347, 14.711], [-4.885, -3.398, 14.951], [-3.615, 1.342, 14.766], [-10.776, -8.085, 14.759], [-8.374, -1.216, 15.082], [-3.647, -1.183, 14.862], [-14.377, -5.846, 15.194], [-9.635, -5.831, 15.033], [-7.506, -3.745, 15.874], [-5.913, 1.522, 15.794], [-13.055, -7.85, 15.747], [-11.985, -3.234, 15.831], [-16.081, -7.334, 17.577], [-17.814, -4.926, 16.938], [-18.944, -7.537, 17.853], [-19.822, -10.288, 17.549], [-20.668, -5.472, 16.758], [-21.672, -7.977, 17.776], [-22.43, -10.915, 16.764], [-23.864, -13.859, 17.916], [-24.642, -8.643, 17.668], [-25.496, -11.42, 17.449], [-14.93, -4.601, 17.413], [-16.717, -2.197, 17.921], [-14.746, -6.283, 20.062], [-16.48, -4.003, 20.008], [-17.55, -6.646, 20.055], [-18.622, -9.435, 20.014], [-19.326, -4.313, 19.932], [-20.44, -7.008, 20.113], [-21.516, -9.85, 19.968], [-22.568, -12.557, 20.053], [-23.304, -7.444, 20.03], [-24.342, -10.269, 19.98], [-25.503, -13.002, 20.04], [-27.19, -10.696, 20.15], [-13.359, -5.228, 22.431], [-15.134, -2.863, 22.431], [-16.228, -5.622, 22.431], [-17.323, -8.381, 22.431], [-18.003, -3.257, 22.431], [-19.098, -6.016, 22.431], [-20.192, -8.775, 22.431], [-21.287, -11.535, 22.431], [-21.967, -6.41, 22.431], [-23.062, -9.17, 22.431], [-24.157, -11.929, 22.431], [-25.931, -9.564, 22.431], [-16.002, -7.33, 24.799], [-17.776, -4.965, 24.799], [-18.871, -7.724, 24.799], [-19.966, -10.484, 24.799], [-20.646, -5.359, 24.799], [-21.74, -8.118, 24.799], [-22.835, -10.878, 24.799], [-23.93, -13.637, 24.799], [-24.61, -8.513, 24.799], [-25.704, -11.272, 24.799], [-14.907, -4.571, 24.799], [-16.682, -2.206, 24.799]]}, "structure_relaxed_by_DFT": {"cell_angstrom": [[-3.549, 4.73, 0.0], [-11.892, -9.46, 0.0], [0.0, 0.0, 30.299]], "elements": ["Si", "Si", "Si", "Si", "Si", "Si", "Si", "Si", "Ti", "Ti", "Ti", "Ti", "Ti", "Ti", "Ti", "Ti", "Si", "Si", "Si", "Si", "Si", "Si", "Si", "Si", "Si", "Si", "Si", "Si", "Si", "Si", "Si", "Si", "Ti", "Ti", "Ti", "Ti", "Ti", "Ti", "Ti", "Ti", "Si", "Si", "Si", "Si", "Si", "Si", "Si", "Si", "Si", "Si", "Si", "Si", "Si", "Si", "Si", "Si", "Ti", "Ti", "Ti", "Ti", "Ti", "Ti", "Ti", "Ti", "Si", "Si", "Si", "Si", "Si", "Si", "Si", "Si", "Au", "Au", "Au", "Au", "Au", "Au", "Au", "Au", "Au", "Au", "Au", "Au", "Au", "Au", "Au", "Au", "Au", "Au", "Au", "Au", "Au", "Au", "Au", "Au", "Au", "Au", "Au", "Au", "Au", "Au", "Au", "Au", "Au", "Au", "Au", "Au", "Au", "Au", "Au", "Au", "Au", "Au", "Au", "Au", "Au", "Au", "Au", "Au"], "positions_angstrom": [[-9.618, -2.09, 5.5], [-4.87, -2.09, 5.5], [-3.672, 2.64, 5.5], [-10.816, -6.82, 5.5], [-8.339, -4.016, 6.138], [-7.14, 0.714, 6.138], [-2.392, 0.714, 6.138], [-13.086, -4.016, 6.138], [-7.182, -1.746, 6.47], [-2.434, -1.746, 6.47], [-13.128, -6.477, 6.47], [-8.38, -6.477, 6.47], [-6.009, -4.522, 7.251], [-4.811, 0.208, 7.251], [-11.955, -9.253, 7.251], [-10.757, -4.522, 7.251], [-9.552, -2.315, 7.841], [-4.804, -2.315, 7.841], [-3.605, 2.415, 7.841], [-10.75, -7.046, 7.841], [-7.161, -0.378, 8.609], [-2.413, -0.378, 8.609], [-13.107, -5.108, 8.609], [-8.36, -5.108, 8.609], [-7.238, -2.9, 8.888], [-6.039, 1.83, 8.888], [-13.184, -7.63, 8.888], [-11.986, -2.9, 8.888], [-9.595, -0.939, 9.843], [-4.847, -0.939, 9.843], [-3.648, 3.791, 9.843], [-10.793, -5.669, 9.843], [-9.564, -3.48, 10.164], [-4.817, -3.48, 10.164], [-3.618, 1.25, 10.164], [-10.763, -8.21, 10.164], [-7.206, -1.57, 11.094], [-2.467, -1.577, 11.079], [-13.167, -6.289, 11.057], [-8.419, -6.289, 11.065], [-7.172, -4.097, 11.426], [-5.988, 0.622, 11.392], [-1.231, 0.626, 11.398], [-11.933, -4.097, 11.39], [-9.528, -2.15, 12.335], [-4.812, -2.171, 12.369], [-3.586, 2.578, 12.365], [-10.772, -6.863, 12.346], [-9.636, -4.645, 12.576], [-8.414, 0.074, 12.67], [-3.682, 0.063, 12.602], [-14.374, -4.659, 12.62], [-7.19, -2.787, 13.582], [-5.925, 1.944, 13.452], [-13.154, -7.464, 13.414], [-12.022, -2.734, 13.428], [-6.03, -0.544, 13.921], [-1.269, -0.534, 13.96], [-12.001, -5.229, 13.959], [-7.215, -5.324, 13.914], [-9.698, -3.348, 14.747], [-4.909, -3.433, 14.979], [-3.611, 1.32, 14.805], [-10.804, -8.097, 14.786], [-8.314, -1.241, 15.072], [-3.631, -1.226, 14.913], [-14.374, -5.862, 15.166], [-9.668, -5.836, 15.0], [-7.539, -3.797, 15.919], [-5.91, 1.462, 15.819], [-13.104, -7.927, 15.747], [-11.999, -3.168, 15.846], [-16.065, -7.328, 17.593], [-17.842, -4.954, 17.068], [-18.958, -7.548, 17.846], [-19.792, -10.312, 17.568], [-20.706, -5.504, 16.749], [-21.673, -8.0, 17.782], [-22.394, -10.893, 16.798], [-23.865, -13.884, 17.86], [-24.683, -8.599, 17.703], [-25.548, -11.399, 17.458], [-14.892, -4.651, 17.423], [-16.64, -2.236, 17.889], [-14.732, -6.315, 19.991], [-16.499, -4.05, 19.946], [-17.543, -6.679, 20.013], [-18.626, -9.445, 19.975], [-19.327, -4.369, 19.81], [-20.455, -7.019, 20.072], [-21.54, -9.878, 19.89], [-22.605, -12.564, 19.999], [-23.33, -7.461, 19.986], [-24.354, -10.302, 19.906], [-25.523, -13.017, 19.962], [-27.191, -10.699, 20.098], [-13.355, -5.222, 22.299], [-15.13, -2.857, 22.299], [-16.225, -5.616, 22.299], [-17.319, -8.375, 22.299], [-17.999, -3.251, 22.299], [-19.094, -6.01, 22.299], [-20.189, -8.77, 22.299], [-21.283, -11.529, 22.299], [-21.963, -6.404, 22.299], [-23.058, -9.164, 22.299], [-24.153, -11.923, 22.299], [-25.927, -9.558, 22.299], [-15.998, -7.324, 24.666], [-17.772, -4.959, 24.666], [-18.867, -7.718, 24.666], [-19.962, -10.478, 24.666], [-20.642, -5.353, 24.666], [-21.737, -8.113, 24.666], [-22.831, -10.872, 24.666], [-23.926, -13.631, 24.666], [-24.606, -8.507, 24.666], [-25.701, -11.266, 24.666], [-14.903, -4.565, 24.666], [-16.678, -2.2, 24.666]]}, "run_times": ["search of a film's placings with PET-MAD (120 atoms): 86 s on 16 vCPUs (AMD EPYC).", "r²SCAN+rVV10 relaxation of a slab, 5 runs (48 to 120 atoms): 56 to 725 s each on 16 vCPUs (AMD EPYC)."]}